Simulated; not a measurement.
{"material": "amorphous Y₂O₃", "defect": "interstitial C", "method": "These results are calculated by density functional theory, in the hybrid HSE06 unless a key names another functional. The film is modelled by 6 periodic cells, with no surface, which were chosen from 12 for a low energy and a wide gap. First the learned potential PET-MAD-S 1.6 quenched them from the melt at about 600 K/ps, with springs to keep hot anions from pairing. r²SCAN then aged each by keeping whichever of over 100 local disturbances lowered it, and r²SCAN+rVV10 relaxed it to zero stress. Plain r²SCAN then relaxed its atoms once more. Each site is a random hollow of a cell. The film only relaxes about the defect, and isn't melted or annealed with it, so an impurity that was there during growth may be bonded otherwise. The search can move the defect by a bond or more, and to another place at each charge. Our plane-wave PAW DFT code relaxed each charge at fixed volume and spin, first in r²SCAN (500 eV) from distorted starts and from the neighbouring charges' structures, and then in HSE06 (450 eV) from the best of those, at the k-point (¼, ¼, ¼), with Γ too for the band edges. Spin–orbit coupling and zero-point motion are left out. Charged cells have Kumagai and Oba's correction, and vertical levels that of Gake et al., both in our own code, with the film's dielectric constants from perturbation theory in r²SCAN, at Γ in one to three of its cells.", "known_error": "In our tests, mostly on vacancies, H and main-group guests in oxides and nitrides, a site's thermodynamic level in HSE06 moved by 0.05 eV in VASP at the same structures (root mean square), by 0.2 in a cell four times as large, and by 0.2 with 60% more starts, which moved a mean of six sites by 0.1. Most hardly moved, and a few by 1 eV or more. Those starts moved HSE06's vertical levels by 0.4 eV, and formation energies in both HSE06 and r²SCAN by 0.2, apart from two sites in Si₃N₄. Where we compared them, HSE06's gaps of such cells lay from about 1.5 eV under measured ones (SiO₂ and AlN) to about 1 over (Nb₂O₅), so whether a level near an edge is in a real film's gap isn't settled.", "check_against_measurements": "In HSE06, eleven vertical levels in amorphous oxides were 0.9 eV from measured absorption, photoemission and detrapping energies (root mean square), which misses our bar of 0.6, though an absorption also has the attraction that these leave out. The error in a change was 1.2 eV, against 2.1 for predicting none. HSE06's thermodynamic levels in two silicate glasses failed against redox potentials in melts: under 80% of pairs were in order, and changes were worse than predicting none. A melt compensates each charge and these cells don't, and the errors follow the defect's charge, by about 1 eV for each unit.", "definitions": "A level is the Fermi level at which two relaxed charges are equal in energy, whatever barrier lies between them. A vertical level keeps the atoms of its first charge, and has no attraction between electron and hole. Each method's edges are its own highest filled and lowest empty levels of the same cell with nothing added. They can be tail states, and they and the film's own traps can lie on the miscoordinated atoms that a fast quench leaves. U is the level at which a charge gains an electron less that at which it loses one. It is given only at sites where every carrier is on or beside the defect, and the spin on the C changes in both steps with no bond between anions made or broken, so its mean needn't be the difference of the mean levels. A carrier counts as spread if under about half of it lies in a sphere of 15 atoms' volume. So small a cell can't hold a shallow, hydrogen-like state. A state with no unpaired electron is spin-restricted. Each method has its own state of each charge, which is the lowest that it found, except that one with a spread carrier has to be 0.7 eV lower to count, and one with a carrier trapped elsewhere 0.5 eV. Charges that weren't tried can be lower, as the film itself can trap further carriers. A bond is any contact within 0.45 Å of the covalent radii's sum that no third atom bridges at over 80°. Formation energies have the Fermi level at the method's own valence edge, and exchange atoms with graphite. They leave out what the glass itself gained, where undoing the defect shows a gain. If the C held all the change, its formal valence would be the charge. An atom's spin or share is that in its Voronoi cell.", "charges_tried": ["+4", "+3", "+2", "+1", "0", "−1", "−2", "−3", "−4"], "site": "6 of 6", "place_angstrom": [11.04, 6.09, 10.8], "the_host_cells_atoms_by_number_of_bonds_in_r2scan": {"O": {"3": 6, "4": 49, "5": 8}, "Y": {"5": 8, "6": 24, "7": 10}}, "structure_before_relaxing_made_from_the_r2scan_host": {"lattice_angstrom": [[11.605, -0.215, 0.183], [-0.215, 11.305, 0.391], [0.176, 0.379, 11.772]], "positions_angstrom": {"O1": [-0.41, 0.93, 12.12], "O2": [6.47, 3.55, 2.12], "O3": [4.42, 1.13, 8.62], "O4": [11.68, 0.71, 3.46], "O5": [8.88, 2.9, -0.3], "O6": [1.23, 11.81, 10.19], "O7": [3.0, 3.74, 3.3], "O8": [2.15, 9.4, 5.01], "O9": [9.16, 2.16, 5.66], "O10": [8.47, 10.74, 4.76], "O11": [7.64, 7.24, 1.96], "O12": [4.98, 7.55, 0.39], "O13": [8.04, 4.28, 8.83], "O14": [4.86, 3.92, 7.53], "O15": [8.66, 6.51, 5.47], "O16": [3.49, 5.86, 12.77], "O17": [0.85, 2.41, 6.83], "O18": [4.83, 4.09, 11.11], "O19": [11.3, 9.47, 8.98], "O20": [5.01, 6.1, 3.46], "O21": [5.11, 1.3, 1.24], "O22": [7.23, 9.46, 10.69], "O23": [4.6, -0.33, 10.94], "O24": [2.34, 4.78, 6.67], "O25": [6.36, 1.34, 4.34], "O26": [8.98, 1.95, 2.37], "O27": [11.36, -3.45, 5.2], "O28": [9.47, 0.13, 8.79], "O29": [1.27, 5.85, 9.19], "O30": [10.18, 9.02, 3.08], "O31": [7.47, 10.83, 1.96], "O32": [4.38, 6.94, 6.11], "O33": [2.37, 1.24, 0.44], "O34": [9.74, 6.92, 9.36], "O35": [5.02, 9.41, 8.68], "O36": [10.98, -0.19, 6.25], "O37": [11.0, 2.53, 9.35], "O38": [3.23, 0.76, 3.18], "O39": [2.44, 7.26, 3.02], "O40": [6.64, 6.77, 8.23], "O41": [6.85, 1.7, 10.5], "O42": [1.17, 6.44, 0.11], "O43": [11.4, 6.46, 3.01], "O44": [8.24, 9.14, 7.31], "O45": [4.02, 2.17, 5.59], "O46": [4.13, 6.34, 9.62], "O47": [10.5, 8.8, 11.59], "O48": [11.62, 3.65, 3.72], "O49": [10.12, 5.8, 12.34], "O50": [1.66, 9.56, 1.69], "O51": [8.98, 4.79, 3.36], "O52": [2.45, 3.23, 9.67], "O53": [2.2, -0.04, 7.03], "O54": [4.93, 9.97, 5.59], "O55": [4.92, 9.47, 2.63], "O56": [7.24, 1.13, 7.72], "O57": [1.97, 8.42, 8.15], "O58": [10.48, 4.89, 6.88], "O59": [6.31, 4.12, 5.04], "O60": [6.84, 8.33, 4.67], "O61": [0.95, 3.95, 12.55], "O62": [1.82, 8.77, -0.97], "O63": [6.85, 6.02, 11.0], "Y64": [6.01, 2.39, 6.48], "Y65": [12.11, 10.28, 11.99], "Y66": [0.63, 9.45, 6.77], "Y67": [9.24, 9.2, 9.6], "Y68": [9.89, -0.1, 2.38], "Y69": [11.25, 1.9, 5.21], "Y70": [2.97, 6.59, 7.81], "Y71": [7.95, 2.93, 3.99], "Y72": [4.27, 2.02, 10.8], "Y73": [4.12, 8.07, 4.18], "Y74": [10.21, 3.65, 1.7], "Y75": [6.04, 11.23, 9.72], "Y76": [6.54, 8.94, 1.12], "Y77": [1.57, 5.32, 2.31], "Y78": [12.02, 4.1, 8.07], "Y79": [7.13, 6.16, 3.88], "Y80": [2.92, 10.37, 9.27], "Y81": [4.12, 4.8, 5.22], "Y82": [8.73, 6.05, 7.61], "Y83": [3.48, 10.9, 1.71], "Y84": [4.79, 2.4, 3.14], "Y85": [0.05, 0.7, 8.11], "Y86": [0.46, 7.74, 9.99], "Y87": [3.21, 11.25, 5.59], "Y88": [0.73, 8.62, 3.51], "Y89": [3.0, 2.51, 7.56], "Y90": [2.8, 7.74, 0.74], "Y91": [7.24, 1.73, 0.84], "Y92": [6.44, 10.56, 4.01], "Y93": [8.85, 5.36, 10.76], "Y94": [1.61, 2.08, 2.36], "Y95": [0.57, 1.98, -0.86], "Y96": [9.12, 8.68, 5.16], "Y97": [5.59, 5.66, 12.82], "Y98": [9.82, 7.26, 1.63], "Y99": [5.84, 4.81, 9.26], "Y100": [2.65, 5.15, 10.88], "Y101": [10.55, 5.49, 4.78], "Y102": [6.04, 8.44, 6.84], "Y103": [8.75, 2.23, 9.43], "Y104": [8.59, 11.41, 6.92], "Y105": [5.78, 7.83, 10.08], "C106": [11.04, 6.09, 10.8]}}, "gap_in_hse06_ev": 5.1, "gap_in_r2scan_ev": 4.08, "levels": [{"charges": "+4/+3", "above_valence_edge_in_hse06_ev": 2.73, "below_conduction_edge_in_hse06_ev": 2.38, "above_valence_edge_in_r2scan_ev": 1.87}, {"charges": "+3/+2", "above_valence_edge_in_hse06_ev": 1.96, "below_conduction_edge_in_hse06_ev": 3.14, "above_valence_edge_in_r2scan_ev": 1.1}, {"charges": "+2/+1", "above_valence_edge_in_hse06_ev": 3.52, "below_conduction_edge_in_hse06_ev": 1.58, "above_valence_edge_in_r2scan_ev": 2.61}, {"charges": "+1/0", "above_valence_edge_in_hse06_ev": 3.63, "below_conduction_edge_in_hse06_ev": 1.48, "above_valence_edge_in_r2scan_ev": 2.83}, {"charges": "0/−1", "above_valence_edge_in_hse06_ev": 3.45, "below_conduction_edge_in_hse06_ev": 1.65, "above_valence_edge_in_r2scan_ev": 2.58}, {"charges": "−1/−2", "above_valence_edge_in_hse06_ev": 3.61, "below_conduction_edge_in_hse06_ev": 1.49, "above_valence_edge_in_r2scan_ev": 2.88}, {"charges": "−2/−3", "above_valence_edge_in_hse06_ev": 5.16, "below_conduction_edge_in_hse06_ev": -0.06, "above_valence_edge_in_r2scan_ev": 4.02, "notes_on_hse06": ["Here it lies above the conduction edge, so charge −3 is at best metastable."]}, {"charges": "−3/−4", "above_valence_edge_in_hse06_ev": 4.38, "below_conduction_edge_in_hse06_ev": 0.72, "above_valence_edge_in_r2scan_ev": 3.64}, {"charges": "+4/+2", "above_valence_edge_in_hse06_ev": 2.34, "below_conduction_edge_in_hse06_ev": 2.76, "above_valence_edge_in_r2scan_ev": 1.48}, {"charges": "+1/−1", "above_valence_edge_in_hse06_ev": 3.54, "below_conduction_edge_in_hse06_ev": 1.56, "above_valence_edge_in_r2scan_ev": 2.7}, {"charges": "−2/−4", "above_valence_edge_in_hse06_ev": 4.77, "below_conduction_edge_in_hse06_ev": 0.33, "above_valence_edge_in_r2scan_ev": 3.83}], "vertical_levels": [{"from_charge": "+4", "to_charge": "+3", "above_valence_edge_in_hse06_ev": 4.48, "below_conduction_edge_in_hse06_ev": 0.62}, {"from_charge": "+3", "to_charge": "+4", "above_valence_edge_in_hse06_ev": 0.49, "below_conduction_edge_in_hse06_ev": 4.62}, {"from_charge": "+3", "to_charge": "+2", "above_valence_edge_in_hse06_ev": 4.05, "below_conduction_edge_in_hse06_ev": 1.06}, {"from_charge": "+2", "to_charge": "+3", "above_valence_edge_in_hse06_ev": -0.58, "below_conduction_edge_in_hse06_ev": 5.68, "notes_on_hse06": ["Here it lies within the valence band."]}, {"from_charge": "+2", "to_charge": "+1", "above_valence_edge_in_hse06_ev": 4.82, "below_conduction_edge_in_hse06_ev": 0.28}, {"from_charge": "+1", "to_charge": "+2", "above_valence_edge_in_hse06_ev": 2.09, "below_conduction_edge_in_hse06_ev": 3.02}, {"from_charge": "+1", "to_charge": "0", "above_valence_edge_in_hse06_ev": 5.15, "below_conduction_edge_in_hse06_ev": -0.05, "notes_on_hse06": ["Here it lies within the conduction band."]}, {"from_charge": "0", "to_charge": "+1", "above_valence_edge_in_hse06_ev": 2.08, "below_conduction_edge_in_hse06_ev": 3.02}, {"from_charge": "−1", "to_charge": "0", "above_valence_edge_in_hse06_ev": 2.19, "below_conduction_edge_in_hse06_ev": 2.92}, {"from_charge": "−1", "to_charge": "−2", "above_valence_edge_in_hse06_ev": 4.67, "below_conduction_edge_in_hse06_ev": 0.43}, {"from_charge": "−2", "to_charge": "−1", "above_valence_edge_in_hse06_ev": 2.49, "below_conduction_edge_in_hse06_ev": 2.62}, {"from_charge": "−3", "to_charge": "−2", "above_valence_edge_in_hse06_ev": 2.55, "below_conduction_edge_in_hse06_ev": 2.55}, {"from_charge": "−3", "to_charge": "−4", "above_valence_edge_in_hse06_ev": 5.29, "below_conduction_edge_in_hse06_ev": -0.19, "notes_on_hse06": ["Here it lies within the conduction band."]}, {"from_charge": "−4", "to_charge": "−3", "above_valence_edge_in_hse06_ev": 3.44, "below_conduction_edge_in_hse06_ev": 1.67}], "u_by_charge_in_hse06_ev": {"+3": -0.76, "+2": 1.56, "+1": 0.1, "0": -0.17, "−1": 0.16, "−2": 1.55, "−3": -0.78}, "states_in_hse06": [{"charge": "+4", "unpaired_electrons": 0, "lowest_of_the_charges_tried_at_fermi_levels": "below 2.34 eV", "formation_energy_in_r2scan_ev": -4.02, "correction_included_in_hse06_ev": 1.82, "bonds_of_the_added_C": "O at 1.24, O at 1.29, O at 1.30 Å", "unpaired_electrons_tried_in_either_method": [0], "starts": {"HSE06": 1, "r²SCAN": 10}, "largest_force_ev_per_angstrom": 0.028, "relaxed_positions_of_atoms_that_moved_over_0.15_angstrom": {"O3": [4.33, 0.99, 8.81], "O4": [11.61, 0.86, 3.44], "O5": [8.96, 3.06, -0.17], "O11": [7.31, 7.29, 1.88], "O16": [3.33, 5.95, 12.68], "O19": [11.22, 9.45, 8.82], "O23": [4.88, -0.47, 11.21], "O27": [11.36, -3.51, 4.99], "O39": [2.25, 7.24, 3.07], "O42": [0.79, 6.48, 0.17], "O43": [11.31, 6.53, 2.27], "O48": [11.64, 3.86, 3.75], "O49": [10.43, 6.05, 12.32], "O57": [1.86, 8.41, 8.03], "O62": [1.77, 8.61, -1.0], "Y66": [0.6, 9.52, 6.64], "Y67": [9.15, 9.25, 9.48], "Y76": [6.2, 9.2, 0.96], "Y77": [1.85, 5.16, 2.56], "Y81": [4.2, 4.78, 5.36], "Y86": [0.36, 7.83, 9.66], "Y88": [0.72, 8.75, 3.42], "Y98": [9.31, 7.72, 1.53], "Y100": [2.74, 5.05, 10.78], "C106": [11.54, 6.53, 12.81]}}, {"charge": "+3", "unpaired_electrons": 1, "carriers": "on or beside the defect", "formation_energy_in_r2scan_ev": -2.15, "correction_included_in_hse06_ev": 1.08, "bonds_of_the_added_C": "O at 1.31, O at 1.37, O at 1.38, Y at 2.65 Å", "atoms_with_most_spin": [{"atom": "C106", "spin": 0.49}, {"atom": "O42", "spin": 0.13, "from_the_added_atom_angstrom": 1.3, "bonds": "C at 1.31, Y at 2.41, Y at 2.55, Y at 2.92 Å"}, {"atom": "O43", "spin": 0.12, "from_the_added_atom_angstrom": 1.4, "bonds": "C at 1.38, Y at 2.32, Y at 2.46, Y at 2.62, Y at 2.73 Å"}], "other_minima": [{"uncorrected_energy_over_this_in_hse06_ev": 0.24, "unpaired_electrons": 1}], "unpaired_electrons_tried_in_either_method": [1], "starts": {"HSE06": 2, "r²SCAN": 21}, "largest_force_ev_per_angstrom": 0.023, "relaxed_positions_of_atoms_that_moved_over_0.15_angstrom": {"O3": [4.33, 0.98, 8.79], "O5": [8.96, 3.03, -0.21], "O11": [7.38, 7.33, 1.89], "O13": [8.13, 4.33, 8.94], "O16": [3.34, 5.92, 12.68], "O19": [11.23, 9.43, 8.82], "O23": [4.92, -0.46, 11.2], "O27": [11.35, -3.5, 5.02], "O39": [2.27, 7.21, 3.07], "O42": [0.74, 6.56, 0.3], "O43": [11.22, 6.6, 2.46], "O47": [10.42, 8.9, 11.48], "O48": [11.62, 3.82, 3.75], "O49": [10.35, 6.06, 12.43], "O62": [1.81, 8.63, -1.0], "Y76": [6.24, 9.16, 0.98], "Y77": [1.76, 5.15, 2.51], "Y86": [0.36, 7.83, 9.74], "Y98": [9.41, 7.72, 1.52], "Y100": [2.72, 5.04, 10.79], "C106": [11.55, 6.32, 13.04]}}, {"charge": "+2", "unpaired_electrons": 0, "carriers": "on or beside the defect", "lowest_of_the_charges_tried_at_fermi_levels": "above 2.34 eV and below 3.52 eV", "formation_energy_in_r2scan_ev": -1.05, "correction_included_in_hse06_ev": 0.53, "bonds_of_the_added_C": "O at 1.26, O at 1.33, Y at 2.50 Å", "other_minima": [{"uncorrected_energy_over_this_in_hse06_ev": 0.34, "unpaired_electrons": 0}], "unpaired_electrons_tried_in_either_method": [0, 2], "starts": {"HSE06": 2, "r²SCAN": 35}, "largest_force_ev_per_angstrom": 0.032, "relaxed_positions_of_atoms_that_moved_over_0.15_angstrom": {"O4": [11.58, 0.9, 3.39], "O16": [3.27, 6.04, 12.61], "O34": [9.62, 6.99, 9.28], "O42": [0.62, 6.12, 0.07], "O49": [10.32, 5.76, 12.5], "O62": [1.75, 8.52, -0.95], "Y74": [10.27, 3.49, 1.92], "Y86": [0.37, 7.79, 9.65], "Y90": [2.95, 7.88, 0.78], "Y98": [9.8, 7.4, 1.74], "Y100": [2.71, 5.1, 10.73], "C106": [11.28, 5.93, 11.59]}}, {"charge": "+1", "unpaired_electrons": 1, "carriers": "on or beside the defect", "lowest_of_the_charges_tried_at_fermi_levels": "above 3.52 eV and below 3.54 eV", "formation_energy_in_r2scan_ev": 1.56, "correction_included_in_hse06_ev": 0.15, "bonds_of_the_added_C": "O at 1.34, O at 1.45, Y at 2.53 Å", "atoms_with_most_spin": [{"atom": "C106", "spin": 0.58}, {"atom": "O42", "spin": 0.12, "from_the_added_atom_angstrom": 1.3, "bonds": "C at 1.34, Y at 2.44, Y at 2.47, Y at 2.68 Å"}], "other_minima": [{"uncorrected_energy_over_this_in_hse06_ev": 0.19, "unpaired_electrons": 1}, {"uncorrected_energy_over_this_in_hse06_ev": 0.28, "unpaired_electrons": 1}], "unpaired_electrons_tried_in_either_method": [1], "starts": {"HSE06": 3, "r²SCAN": 27}, "largest_force_ev_per_angstrom": 0.027, "relaxed_positions_of_atoms_that_moved_over_0.15_angstrom": {"O3": [4.33, 1.06, 8.72], "O14": [4.93, 3.81, 7.61], "O16": [3.29, 6.06, 12.61], "O29": [1.38, 5.92, 9.07], "O34": [9.61, 7.01, 9.26], "O42": [0.61, 6.03, -0.01], "O49": [10.2, 5.81, 12.48], "O61": [0.98, 3.85, 12.69], "O62": [1.76, 8.55, -0.92], "Y86": [0.35, 7.75, 9.76], "Y90": [2.96, 7.88, 0.8], "C106": [11.25, 5.66, 11.49]}}, {"charge": "0", "unpaired_electrons": 0, "carriers": "on or beside the defect", "formation_energy_in_r2scan_ev": 4.39, "bonds_of_the_added_C": "O at 1.40, O at 1.55, Y at 2.37, Y at 2.42, Y at 2.51, Y at 2.52, Y at 3.02 Å", "other_minima": [{"uncorrected_energy_over_this_in_hse06_ev": 0.05, "unpaired_electrons": 0}, {"uncorrected_energy_over_this_in_hse06_ev": 0.08, "unpaired_electrons": 2}, {"uncorrected_energy_over_this_in_hse06_ev": 0.42, "unpaired_electrons": 0}], "unpaired_electrons_tried_in_either_method": [0, 2], "starts": {"HSE06": 5, "r²SCAN": 42}, "largest_force_ev_per_angstrom": 0.04, "relaxed_positions_of_atoms_that_moved_over_0.15_angstrom": {"O1": [-0.35, 0.8, 12.18], "O3": [4.25, 0.95, 8.84], "O6": [1.1, 11.64, 10.22], "O8": [2.14, 9.48, 4.85], "O11": [7.59, 7.47, 2.01], "O14": [4.94, 3.68, 7.75], "O16": [3.35, 5.98, 12.72], "O19": [11.2, 9.39, 8.73], "O23": [4.89, -0.47, 11.2], "O24": [2.45, 4.73, 6.79], "O26": [9.08, 2.08, 2.33], "O27": [11.39, -3.51, 5.03], "O39": [2.3, 6.71, 4.04], "O42": [0.73, 6.47, 0.16], "O43": [11.36, 6.2, 2.59], "O45": [4.09, 2.07, 5.68], "O47": [10.44, 8.88, 11.38], "O49": [9.8, 5.85, 12.42], "O50": [1.96, 9.53, 1.73], "O57": [1.88, 8.4, 8.01], "O62": [1.77, 8.66, -1.06], "Y65": [12.13, 10.13, 12.13], "Y66": [0.62, 9.47, 6.59], "Y74": [10.32, 3.86, 1.81], "Y76": [6.41, 9.09, 1.05], "Y77": [1.73, 5.29, 2.54], "Y81": [4.0, 4.96, 5.08], "Y86": [0.32, 7.8, 9.75], "Y88": [0.8, 8.46, 3.33], "Y90": [2.81, 7.78, 0.59], "Y98": [9.72, 7.43, 1.46], "C106": [12.37, 7.35, 13.3]}}, {"charge": "−1", "unpaired_electrons": 1, "carriers": "on or beside the defect", "lowest_of_the_charges_tried_at_fermi_levels": "above 3.54 eV and below 3.61 eV", "formation_energy_in_r2scan_ev": 6.97, "correction_included_in_hse06_ev": 0.03, "bonds_of_the_added_C": "O at 1.36, Y at 2.39, Y at 2.52 Å", "atoms_with_most_spin": [{"atom": "C106", "spin": 0.6}, {"atom": "O5", "spin": 0.14, "from_the_added_atom_angstrom": 1.4, "bonds": "C at 1.36, Y at 2.28, Y at 2.41, Y at 2.51 Å"}], "other_minima": [{"uncorrected_energy_over_this_in_hse06_ev": 1.26, "unpaired_electrons": 1, "carriers": "some trapped elsewhere in the film"}], "unpaired_electrons_tried_in_either_method": [1, 3], "starts": {"HSE06": 2, "r²SCAN": 48}, "largest_force_ev_per_angstrom": 0.014, "relaxed_positions_of_atoms_that_moved_over_0.15_angstrom": {"O1": [0.03, 1.03, 12.54], "O3": [4.28, 0.98, 8.84], "O4": [11.62, 0.68, 3.61], "O5": [9.34, 1.43, -0.44], "O6": [0.96, 11.86, 10.19], "O7": [3.16, 3.87, 3.47], "O11": [7.68, 7.44, 2.0], "O14": [4.91, 3.75, 7.62], "O23": [5.05, -0.47, 11.21], "O33": [2.47, 0.96, 0.29], "O37": [10.89, 2.52, 9.06], "O41": [6.76, 1.82, 10.44], "O47": [10.6, 8.94, 11.58], "O49": [9.97, 5.9, 12.41], "O52": [2.12, 3.3, 9.58], "Y65": [12.27, 10.39, 12.06], "Y74": [10.31, 3.84, 1.8], "Y77": [1.69, 5.16, 2.47], "Y94": [1.41, 1.7, 2.07], "Y95": [0.19, 2.07, -0.94], "Y103": [8.68, 2.19, 9.25], "C106": [9.54, 3.16, 11.48]}}, {"charge": "−2", "unpaired_electrons": 0, "carriers": "on or beside the defect", "lowest_of_the_charges_tried_at_fermi_levels": "above 3.61 eV and below 4.77 eV", "formation_energy_in_r2scan_ev": 9.85, "correction_included_in_hse06_ev": 0.25, "bonds_of_the_added_C": "O at 1.46, Y at 2.26, Y at 2.42, Y at 2.50, Y at 2.50 Å", "unpaired_electrons_tried_in_either_method": [0, 2], "starts": {"HSE06": 1, "r²SCAN": 40}, "largest_force_ev_per_angstrom": 0.008, "relaxed_positions_of_atoms_that_moved_over_0.15_angstrom": {"O1": [0.04, 1.03, 12.53], "O3": [4.27, 0.96, 8.86], "O5": [9.32, 1.38, -0.43], "O6": [0.94, 11.88, 10.19], "O7": [3.16, 3.86, 3.45], "O11": [7.68, 7.44, 2.01], "O14": [4.87, 3.74, 7.64], "O18": [4.67, 4.06, 11.07], "O23": [5.09, -0.5, 11.23], "O33": [2.5, 0.92, 0.3], "O37": [10.91, 2.47, 8.98], "O41": [6.73, 1.81, 10.44], "O47": [10.61, 8.96, 11.58], "O49": [10.01, 5.95, 12.38], "O50": [1.79, 9.47, 1.74], "O52": [2.05, 3.32, 9.54], "O56": [7.13, 1.02, 7.65], "Y65": [12.3, 10.41, 12.05], "Y72": [4.44, 1.94, 10.92], "Y74": [10.24, 3.82, 1.73], "Y76": [6.45, 9.04, 1.05], "Y77": [1.65, 5.16, 2.46], "Y80": [2.92, 10.28, 9.15], "Y83": [3.6, 10.82, 1.75], "Y94": [1.42, 1.7, 2.04], "Y95": [0.07, 2.09, -0.96], "Y98": [9.83, 7.41, 1.58], "C106": [9.46, 3.22, 11.42]}}, {"charge": "−3", "unpaired_electrons": 1, "carriers": "on or beside the defect", "formation_energy_in_r2scan_ev": 13.88, "correction_included_in_hse06_ev": 0.53, "bonds_of_the_added_C": "Y at 2.29, Y at 2.41, Y at 2.51, Y at 2.54, Y at 2.60 Å", "atoms_with_most_spin": [{"atom": "C106", "spin": 0.76}, {"atom": "Y78", "spin": 0.11, "from_the_added_atom_angstrom": 2.3, "bonds": "O at 2.13, C at 2.29, O at 2.41, O at 2.43, O at 2.46, O at 2.47, O at 2.62 Å"}], "unpaired_electrons_tried_in_either_method": [1], "starts": {"HSE06": 1, "r²SCAN": 42}, "largest_force_ev_per_angstrom": 0.009, "relaxed_positions_of_atoms_that_moved_over_0.15_angstrom": {"O3": [4.43, 1.15, 8.42], "O4": [11.64, 0.86, 3.46], "O5": [9.21, 2.71, -0.3], "O6": [1.45, 11.87, 10.11], "O11": [7.75, 7.36, 2.1], "O15": [8.62, 6.62, 5.59], "O18": [4.55, 3.76, 10.99], "O19": [11.37, 9.35, 8.88], "O21": [5.56, 0.82, 1.95], "O23": [4.56, -0.16, 10.93], "O25": [6.43, 1.3, 4.63], "O29": [1.0, 6.94, 7.98], "O31": [7.65, 10.75, 1.94], "O32": [4.48, 6.89, 5.96], "O34": [9.38, 7.03, 9.4], "O35": [5.26, 9.45, 8.81], "O36": [10.85, -0.01, 6.2], "O37": [10.9, 2.35, 9.08], "O40": [6.45, 6.74, 8.19], "O41": [7.13, 1.54, 10.64], "O46": [4.0, 6.3, 9.74], "O48": [11.6, 3.81, 3.87], "O49": [9.69, 5.82, 12.64], "O51": [8.91, 4.79, 3.61], "O52": [2.17, 3.33, 9.47], "O53": [2.07, -0.1, 6.99], "O57": [2.94, 8.76, 7.58], "O58": [10.34, 4.89, 6.94], "O61": [0.92, 3.97, 12.74], "O62": [1.89, 8.67, -1.16], "O63": [6.8, 5.83, 11.04], "Y64": [5.89, 2.3, 6.63], "Y65": [12.29, 10.41, 11.88], "Y66": [0.86, 8.93, 6.91], "Y70": [3.16, 6.64, 7.75], "Y72": [3.59, 1.87, 10.45], "Y74": [10.21, 3.8, 1.98], "Y78": [11.99, 4.34, 8.19], "Y80": [3.03, 10.32, 9.1], "Y82": [8.56, 6.0, 7.68], "Y84": [4.82, 2.3, 3.36], "Y85": [0.13, 0.63, 7.98], "Y86": [0.3, 7.57, 10.04], "Y87": [3.09, 11.13, 5.62], "Y89": [2.87, 2.67, 7.39], "Y93": [9.11, 5.2, 10.75], "Y95": [-0.1, 2.39, -0.91], "Y99": [5.73, 4.69, 9.41], "Y100": [2.48, 5.05, 10.96], "Y101": [10.53, 5.61, 4.93], "Y105": [5.91, 7.74, 10.12], "C106": [11.61, 4.97, 10.36]}}, {"charge": "−4", "unpaired_electrons": 0, "carriers": "on or beside the defect", "lowest_of_the_charges_tried_at_fermi_levels": "above 4.77 eV", "formation_energy_in_r2scan_ev": 17.52, "correction_included_in_hse06_ev": 1.1, "bonds_of_the_added_C": "Y at 2.29, Y at 2.35, Y at 2.36, Y at 2.42, Y at 2.59 Å", "unpaired_electrons_tried_in_either_method": [0], "starts": {"HSE06": 1, "r²SCAN": 33}, "largest_force_ev_per_angstrom": 0.031, "relaxed_positions_of_atoms_that_moved_over_0.15_angstrom": {"O3": [4.42, 1.17, 8.42], "O4": [11.65, 0.86, 3.47], "O5": [9.19, 2.68, -0.34], "O6": [1.48, 11.85, 10.08], "O11": [7.79, 7.46, 2.15], "O13": [7.9, 4.21, 8.88], "O15": [8.61, 6.64, 5.6], "O18": [4.56, 3.74, 11.04], "O19": [11.36, 9.33, 8.86], "O20": [5.11, 6.12, 3.33], "O21": [5.57, 0.83, 1.96], "O23": [4.56, -0.15, 10.94], "O25": [6.43, 1.3, 4.64], "O29": [1.02, 6.92, 7.98], "O31": [7.66, 10.78, 1.93], "O32": [4.49, 6.89, 5.95], "O34": [9.33, 7.06, 9.39], "O35": [5.26, 9.47, 8.82], "O36": [10.83, -0.01, 6.19], "O37": [10.9, 2.3, 9.04], "O40": [6.42, 6.75, 8.19], "O41": [7.13, 1.55, 10.63], "O42": [1.1, 6.51, 0.29], "O44": [8.13, 9.23, 7.24], "O46": [3.98, 6.29, 9.77], "O48": [11.6, 3.83, 3.89], "O49": [9.51, 5.83, 12.71], "O51": [8.91, 4.8, 3.64], "O52": [2.16, 3.36, 9.47], "O53": [2.05, -0.18, 6.97], "O57": [2.98, 8.72, 7.59], "O58": [10.3, 4.89, 6.94], "O61": [0.97, 3.99, 12.78], "O62": [1.91, 8.67, -1.16], "O63": [6.75, 5.84, 11.04], "Y64": [5.88, 2.32, 6.63], "Y65": [12.31, 10.43, 11.88], "Y66": [0.89, 8.9, 6.92], "Y70": [3.18, 6.6, 7.76], "Y72": [3.56, 1.88, 10.44], "Y74": [10.23, 3.87, 1.98], "Y78": [11.95, 4.36, 8.19], "Y79": [7.18, 6.3, 3.93], "Y80": [3.04, 10.3, 9.1], "Y82": [8.52, 5.99, 7.7], "Y84": [4.83, 2.3, 3.36], "Y85": [0.13, 0.61, 7.96], "Y86": [0.28, 7.52, 10.05], "Y87": [3.08, 11.14, 5.62], "Y89": [2.86, 2.72, 7.39], "Y93": [9.21, 5.2, 10.73], "Y95": [-0.19, 2.48, -0.94], "Y99": [5.72, 4.68, 9.45], "Y100": [2.37, 5.06, 11.0], "Y101": [10.52, 5.63, 4.94], "Y105": [5.91, 7.74, 10.13], "C106": [11.52, 4.97, 10.36]}}]}